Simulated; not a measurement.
{"formula": "BiO(IO3)", "space_group": "Pca2_1", "property": "the band gap in LAK, TASK, mTASK or HLE17, semilocal stand-ins for a hybrid", "method": {"name": "a meta-GGA made for gaps, starting from the crystal as relaxed in r²SCAN+rVV10", "program": "VASP 6.6.1", "settings": {"functional": "LAK"}, "run_in": "LAK", "in_general": "Each meta-GGA is self-consistent on the ground state's structure and magnetic order, without spin–orbit coupling. Against measured gaps, our mean signed errors for s–p semiconductors and for insulators over 4.5 eV were: TASK +0.1 and −0.5 eV, mTASK +0.4 and +0.5, LAK −0.2 and −2.4, HLE17 −0.3 and −1.7, and r²SCAN −0.6 and −2.5. All were low for oxides with empty d shells, and TASK averaged −0.7 in oxides and fluorides. VASP gives the levels, and our own scripts find the band edges. Any check in GPAW calls Libxc through a wrapper of our own for LAK and HLE17, and makes some of its PAW files afresh."}, "values": {"band_gap_in_LAK_in_eV": 2.98, "excess_of_the_least_direct_gap_over_the_band_gap_in_LAK_in_eV": 0.23}, "structure": {"cell": {"a": 5.621, "b": 11.016, "c": 5.702}, "sites": [["Bi", "4a", 0.016, 0.1102, 0], ["I", "4a", 0.0021, 0.368, 0.4776], ["O", "4a", 0.1177, 0.2189, 0.3859], ["O", "4a", 0.1531, 0.7017, 0.227], ["O", "4a", 0.2398, 0.001, 0.7359], ["O", "4a", 0.2418, 0.4315, 0.1342]], "relaxed_in": "r²SCAN+rVV10", "starting_structure": "a measured one from the Crystallography Open Database"}, "notes_on_the_results": {"notes": ["Band gap in LAK, by VASP, on the structure that r²SCAN+rVV10 gave: 2.98 eV, indirect, from a point near k = (0.41, 0.45, 0) to the zone-boundary point k = (0, 0.5, 0). The least direct gap is 3.21 eV, at the zone-boundary point k = (0, 0.5, 0). Here k is in the reciprocal axes of the conventional cell.", "Band gap in r²SCAN+rVV10 itself, by our DFT code in the ground state: 2.77 eV, indirect, from a point near k = (0.41, 0.49, 0) to the zone-boundary point k = (0, 0.5, 0)."]}, "run_times": {"this_calculation": ["VASP, LAK ground state and band-edge search (24 atoms, 24 k-points): 23 min on 16 vCPUs (AMD EPYC)."]}}